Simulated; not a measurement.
{"formula": "Cu2HgGeSe2S2", "space_group": "Fmm2", "property": "orbital make-up of the electronic states", "method": {"name": "r²SCAN, with Löwdin's projections of the states", "program": "our DFT code", "known_error": "In our tests on 61 crystals, our DFT code and VASP agreed within 0.05 eV on a centre and 1 point on a share nine times in ten, but another choice of orbitals often changes a share by 10 to 60% of itself, and typically moves a centre by 0.1 eV, or by 0.3 for an early metal's d and 0.7 for a metal's p."}, "notes": ["Our DFT code projects the states on free atoms' orbitals, made orthogonal by Löwdin's method, and our own script averages over energy, so counts and shares are approximate.", "A shell's centre is the mean energy of the middle 80% of its filled states, over all its element's atoms, and its marks are the means around their 10% and 90% points. Its count includes its share of the bonds, so a formally empty shell has one too.", "Energies are from the valence-band top, and states are counted down to −12 eV, or −17 for Hg 5d, Ge 4s, Ge 4p, Se 4p and S 3p. A shell may have gaps between its marks, so its centre is a mean and needn't be a level. Weight in a distant band can pull a mark far out, and the centre too.", "The shares of the highest filled and the lowest empty state are means over any states that are degenerate with them. Those within 0.3 eV can differ, since a flatter band nearby can outweigh that state.", "The rest of the states lies in shells that aren't named, such as most elements' outer s, or in no orbital, as between the atoms. Most metals' empty p shells aren't projected on, so their neighbours' counts and shares take in part of that weight.", "These states are calculated without spin–orbit coupling, which would split Hg 5d and Se 4p, and could mix or swap the make-up of the band edges.", "The remaining notes are on the crystal's structure and ground state.", "The ground state's two gaps alone don't show whether spin–orbit coupling has inverted the bands.", "r²SCAN puts Cu's and Ag's filled d levels too high, so such a compound's gap is typically 0.6 to 1.1 eV too narrow, and can close."], "caution": "Some of these results are doubtful; see the notes after them.", "values": {"filled_shells": {"Cu 3d": {"electrons_per_atom": 9.8, "centre_eV": -1.9, "lower_mark_eV": -3.7, "upper_mark_eV": -0.8}, "Hg 5d": {"electrons_per_atom": 10.0, "centre_eV": -7.29, "lower_mark_eV": -7.5, "upper_mark_eV": -5.8}, "Ge 4s": {"electrons_per_atom": 1.3, "centre_eV": -10.44, "lower_mark_eV": -15.1, "upper_mark_eV": -5.2}, "Ge 4p": {"electrons_per_atom": 2.2, "centre_eV": null, "lower_mark_eV": null, "upper_mark_eV": -2.2}, "Se 4p": {"electrons_per_atom": 4.7, "centre_eV": -3.62, "lower_mark_eV": -6.6, "upper_mark_eV": -0.8}, "S 3p": {"electrons_per_atom": 4.8, "centre_eV": -4.12, "lower_mark_eV": -6.9, "upper_mark_eV": -1.1}}, "shares_within_0.3_eV_of_the_valence_band_top_percent": {"Cu 3d": 45, "Se 4p": 29, "S 3p": 21, "Hg 5d": 1, "Ge 4p": 1, "the rest": 3}, "shares_within_0.3_eV_of_the_conduction_band_bottom_percent": {"Se 4p": 27, "Cu 3d": 17, "S 3p": 9, "Ge 4s": 8, "Hg 5d": 1, "the rest": 38}, "shares_of_the_highest_filled_state_percent": {"Cu 3d": 42, "Se 4p": 32, "S 3p": 22, "Hg 5d": 1, "the rest": 3}, "shares_of_the_lowest_empty_state_percent": {"Se 4p": 31, "Cu 3d": 22, "Ge 4s": 7, "S 3p": 1, "Hg 5d": 1, "the rest": 38}}, "structure": {"cell": {"a": 7.966, "b": 8.006, "c": 10.794}, "sites": [["Cu", "8b", 0.25, 0.25, 0], ["Hg", "4a", 0, 0, 0.2334], ["Ge", "4a", 0, 0, 0.7306], ["Se", "8c", 0, 0.2288, 0.8725], ["S", "8d", 0.2246, 0, 0.6008]], "relaxed_in": "r²SCAN", "starting_structure": "a calculated one from the Open Quantum Materials Database"}, "ground_state": {"method": "r²SCAN", "program": "our DFT code", "energy_above_hull_meV_per_atom": 23, "magnetic_order": "none"}, "notes_on_the_results": {"notes": ["Part of Ge 4p lies far down, among the s bands, which pull its lower mark down to −14.0 eV, and can pull its centre too, which comes out at −6.72 eV, so neither is given as a value.", "At the conduction-band bottom the band is so light that few k-points lie near it, so the shares within 0.3 eV of it may be off by 10 points."]}, "run_times": {"this_property": ["Our DFT code, r²SCAN single point with density of states (8 atoms, 6×6×6 k-mesh, 11×11×11 k-mesh for the density of states): 28 s on 16 vCPUs (AMD EPYC)."]}}